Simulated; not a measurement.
{"material": "amorphous SiO₂/largely crystalline HfO₂ with an oxide layer of 75% Dy and 25% Sc", "family": "dipole layers between amorphous silica and largely crystalline hafnia", "design": {"dopant": "Sc", "codopant": "Dy", "share": 75}, "added_cations_1e14_per_cm2": {"Dy": 5.44, "Sc": 1.81}, "method": "Learned potentials made this structure. NEP89 quenched the two films, and PET-MAD relaxed them, and then, with every mass set to 25 u, melted the middle of the stack at 5000 K, held it at 3200 K for 4.5 ps, cooled it to 1400 K in 9 ps and then to 100 K, and relaxed it. r²SCAN in our DFT code at 500 eV (PAW, Γ point, dipole correction) then relaxed it for up to 12 steps, towards 0.12 eV/Å. Atoms tagged 0 stayed where the potentials put them, and those tagged 2 moved as one body. The undoped stacks' and crystalline oxides' values were calculated beforehand in our DFT code, with the same PAW files. A threshold shift is the vacuum step of a blank, which is the same stack with a layer of HfO₂, less this stack's. The learned potential is poor for open 4f shells, so it melted Y in place of Dy, and only the DFT relaxation tells the two apart. There Dy is trivalent, with its 4f electrons held in the core, so their levels are left out of the gap.", "check_against_measurements": "This method missed its check: for six elements, differences between mean shifts were 0.32 V off, where 0.25 was allowed and predicting no change gives 0.44. That supports a large change's direction, and not its size. The other quantities are unchecked. Measured with Dy alone, in other stacks: about −0.25 V from a 1 nm cap, of which an unknown share reached the interface (Van Elshocht et al., Journal of Vacuum Science and Technology B 27, 209, 2009). Measured with Sc alone, in other stacks: −0.05 V for a whole film of its oxide, with fixed charge taken out (Adachi et al., ECS Transactions 11(4), 157, 2007).", "limits": "There is no silicon channel, gate metal or fixed charge, and the layer was put at the interface by hand. The potentials have no explicit long-range electrostatics. PET-MAD's energies favour large dipoles more than r²SCAN's do, so it probably exaggerates differences between layers. The slab's free faces can set its gap. The melt's height is fixed by an assumed volume for each oxide, which the added thickness mostly repeats.", "note": "This is one small glass. Its step scatters from glass to glass by 0.6 to 1.2 V, depending on the layer, so only the mean of many is a prediction. A state's shares are as our DFT code divides it among the atoms, and another division would give other shares.", "caution": "Some of these results are doubtful; see the notes after them.", "zero_of_the_shifts": "The blank only adds HfO₂ to HfO₂, which should shift nothing, yet its vacuum step lies 0.26 ± 0.05 V from that of the stack with no layer, for an unknown cause. So the zero of these shifts is unsure by about that much, and those from the blank were mostly more negative than the measured ones.", "threshold_shift_of_all_cells_V": {"mean": -0.432, "standard_error": 0.078, "cells": 127, "mean_from_the_stack_with_no_layer": -0.169}, "r2SCAN": {"vacuum_step_hafnia_less_silica_eV": -1.585, "slab_gap_eV": 3.507, "highest_filled_state_shares": {"Si": 0.03, "O": 0.95, "Hf": 0.0, "Dy": 0.02, "Sc": 0.0}, "lowest_empty_state_shares": {"Si": 0.0, "O": 0.44, "Hf": 0.55, "Dy": 0.0, "Sc": 0.0}, "threshold_shift_V": -0.21, "largest_force_left_eV_per_angstrom": 0.505, "dopants": {"Dy": {"effective_coordination_number": 5.51, "oxygen_bond_angstrom": 2.257, "share_of_its_oxygens_on_Si": 0.47, "share_of_its_oxygens_on_Hf": 0.73}, "Sc": {"effective_coordination_number": 4.63, "oxygen_bond_angstrom": 2.059, "share_of_its_oxygens_on_Si": 0.2, "share_of_its_oxygens_on_Hf": 0.7}}, "Si_O_Si_bridges": 38, "oxygens_on_one_Si": 19, "O_O_bonds": 0}, "structure_from_the_learned_potentials": {"cell_angstrom": [10.5, 10.5, 29.0], "elements": "Si O O Si O O Si O O O O O O O O O O O Si Si O Si O O O O Si Si O O Si O O Si Si O Si O Si Si O O O O Si Si O O O O O O O Si Si O O O Si Si Si O O Si O O O Si O O O Si O O O O Hf O O O O Hf O O O O Hf O O O O O O Hf O Hf O O Hf O O O O Hf Hf Hf Hf Hf O Hf Hf Hf Hf O Hf Hf Hf O Hf O O O O Hf O Hf O O O O O O O O O O Hf O O Hf O Hf O O Dy O Sc O Dy O Dy O O Dy O O O O O O O Dy Sc Dy", "tags": "00100110100011011001000010011011101100100111100001101101110010010111010111121121111211222212122221221222112121112122112211122111221212221122211211111111111111111111", "positions_angstrom": [[9.808, 4.388, 6.138], [6.827, 3.411, 7.932], [0.811, 7.998, 10.658], [0.954, 9.727, 6.585], [6.502, 7.398, 5.589], [4.854, 6.543, 10.009], [2.891, 4.49, 9.326], [2.878, 5.903, 8.494], [8.687, 7.544, 9.921], [0.759, 0.532, 5.6], [5.803, 4.938, 6.141], [9.678, 7.114, 7.593], [5.996, 7.287, 12.196], [8.982, 9.764, 12.158], [9.866, 4.404, 7.753], [3.118, 8.392, 9.332], [9.655, 1.643, 12.143], [4.779, 7.23, 7.426], [6.358, 0.833, 6.573], [8.686, 0.567, 11.268], [8.28, 4.0, 5.744], [10.03, 7.358, 6.03], [0.396, 3.266, 5.645], [7.738, 0.859, 7.472], [9.599, 6.746, 12.244], [0.888, 8.255, 5.904], [6.811, 3.658, 6.335], [1.755, 6.504, 15.446], [2.284, 9.958, 11.261], [4.859, 0.7, 7.29], [0.041, 4.259, 9.199], [3.236, 7.514, 11.819], [5.506, 2.3, 13.167], [3.263, 0.778, 7.724], [5.819, 3.722, 9.171], [2.869, 4.688, 10.88], [3.914, 7.117, 8.77], [10.159, 9.804, 7.607], [5.89, 0.875, 12.498], [6.037, 6.415, 6.785], [4.265, 3.652, 8.751], [0.493, 4.023, 12.645], [6.342, 3.906, 10.605], [1.531, 3.712, 8.9], [4.625, 6.626, 11.68], [0.844, 1.93, 6.45], [7.196, 6.24, 7.943], [6.655, 10.052, 5.592], [10.175, 5.834, 5.463], [2.647, 1.966, 11.774], [0.046, 5.692, 9.928], [2.39, 1.992, 7.013], [1.324, 5.952, 16.977], [3.233, 0.746, 10.965], [7.415, 8.677, 5.987], [1.721, 5.078, 14.614], [9.718, 3.348, 10.278], [3.266, 0.948, 9.328], [9.21, 0.554, 8.119], [8.287, 7.394, 8.362], [9.759, 3.278, 11.903], [6.299, 2.237, 5.729], [8.869, 8.301, 5.342], [2.361, 8.432, 10.798], [10.222, 1.77, 7.65], [5.173, 3.117, 19.013], [7.176, 1.085, 11.464], [3.723, 3.959, 18.931], [7.6, 8.695, 7.629], [9.069, 0.459, 9.715], [2.43, 9.941, 7.253], [10.059, 6.998, 10.715], [4.635, 9.971, 16.02], [7.907, 4.787, 17.722], [6.345, 5.276, 20.083], [6.255, 9.053, 23.646], [4.383, 1.285, 19.436], [0.611, 3.049, 17.963], [2.756, 9.055, 23.648], [8.171, 9.658, 17.338], [9.447, 5.183, 19.817], [7.713, 0.441, 18.758], [6.224, 8.016, 15.64], [4.501, 6.65, 21.644], [6.314, 10.229, 13.594], [2.154, 8.812, 16.887], [4.5, 2.652, 23.22], [9.753, 6.614, 23.605], [1.003, 9.374, 21.835], [2.753, 3.8, 23.658], [9.902, 4.438, 15.846], [6.251, 1.359, 23.591], [3.562, 5.392, 19.668], [2.754, 10.49, 22.115], [0.995, 1.404, 21.635], [6.255, 10.49, 22.118], [4.499, 1.399, 21.635], [2.264, 2.427, 15.074], [9.754, 10.494, 22.121], [9.755, 9.057, 23.653], [6.075, 0.24, 19.912], [4.504, 9.372, 21.829], [8.004, 1.403, 21.639], [4.505, 7.906, 23.225], [1.347, 1.575, 19.092], [7.809, 4.045, 19.55], [1.001, 2.652, 23.225], [1.607, 3.752, 16.325], [6.248, 3.801, 23.648], [9.936, 5.676, 17.772], [8.698, 8.042, 19.956], [9.92, 5.454, 13.934], [8.006, 7.906, 23.226], [10.359, 7.608, 18.779], [6.251, 5.24, 22.124], [2.752, 5.241, 22.131], [5.094, 6.851, 19.444], [0.403, 7.199, 14.869], [1.004, 7.908, 23.23], [9.751, 1.361, 23.596], [0.645, 10.451, 18.228], [2.864, 2.846, 19.841], [3.016, 1.249, 17.871], [9.753, 5.244, 22.132], [8.007, 6.652, 21.643], [4.273, 8.1, 16.63], [8.376, 2.315, 18.732], [8.808, 6.963, 16.862], [8.004, 4.126, 21.838], [8.007, 9.375, 21.833], [3.861, 8.257, 18.722], [2.754, 6.613, 23.601], [0.541, 10.445, 15.157], [2.749, 1.359, 23.586], [1.002, 4.127, 21.843], [6.256, 6.61, 23.596], [7.047, 6.207, 16.146], [9.208, 9.979, 19.941], [4.499, 4.123, 21.833], [8.001, 2.654, 23.225], [9.751, 3.803, 23.657], [6.828, 10.153, 15.65], [2.72, 0.053, 20.031], [0.999, 6.655, 21.647], [6.41, 4.236, 12.996], [3.238, 4.048, 17.402], [1.83, 8.904, 18.819], [3.238, 7.072, 15.304], [10.11, 8.894, 16.459], [6.882, 7.958, 19.419], [7.783, 2.893, 16.358], [8.094, 6.257, 14.322], [5.39, 6.456, 17.497], [2.764, 3.774, 12.823], [8.584, 9.218, 14.806], [4.727, 0.352, 11.491], [8.608, 4.031, 12.782], [6.588, 4.386, 15.333], [6.564, 1.127, 17.156], [8.166, 1.286, 15.016], [4.529, 5.295, 12.653], [7.717, 8.111, 13.065], [9.551, 0.305, 13.984], [2.58, 0.404, 15.888]]}, "structure_after_r2SCAN": {"cell_angstrom": [10.5, 10.5, 29.0], "elements": "Si O O Si O O Si O O O O O O O O O O O Si Si O Si O O O O Si Si O O Si O O Si Si O Si O Si Si O O O O Si Si O O O O O O O Si Si O O O Si Si Si O O Si O O O Si O O O Si O O O O Hf O O O O Hf O O O O Hf O O O O O O Hf O Hf O O Hf O O O O Hf Hf Hf Hf Hf O Hf Hf Hf Hf O Hf Hf Hf O Hf O O O O Hf O Hf O O O O O O O O O O Hf O O Hf O Hf O O Dy O Sc O Dy O Dy O O Dy O O O O O O O Dy Sc Dy", "tags": "00100110100011011001000010011011101100100111100001101101110010010111010111121121111211222212122221221222112121112122112211122111221212221122211211111111111111111111", "positions_angstrom": [[9.808, 4.388, 6.138], [6.827, 3.411, 7.932], [0.851, 8.023, 10.551], [0.954, 9.727, 6.585], [6.502, 7.398, 5.589], [4.868, 6.551, 9.994], [2.882, 4.488, 9.294], [2.878, 5.903, 8.494], [8.698, 7.556, 9.916], [0.759, 0.532, 5.6], [5.803, 4.938, 6.141], [9.678, 7.114, 7.593], [6.042, 7.224, 12.191], [8.964, 9.835, 12.115], [9.866, 4.404, 7.753], [3.158, 8.418, 9.317], [9.557, 1.724, 12.128], [4.779, 7.23, 7.426], [6.358, 0.833, 6.573], [8.664, 0.616, 11.219], [8.28, 4.0, 5.744], [10.03, 7.358, 6.03], [0.396, 3.266, 5.645], [7.738, 0.859, 7.472], [9.682, 6.834, 12.196], [0.888, 8.255, 5.904], [6.811, 3.658, 6.335], [1.877, 6.618, 15.21], [2.298, 9.954, 11.285], [4.859, 0.7, 7.29], [0.053, 4.258, 9.177], [3.266, 7.536, 11.794], [5.534, 2.292, 13.125], [3.263, 0.778, 7.724], [5.815, 3.709, 9.153], [2.828, 4.748, 10.828], [3.914, 7.117, 8.77], [10.159, 9.804, 7.607], [5.911, 0.892, 12.396], [6.037, 6.415, 6.785], [4.265, 3.652, 8.751], [0.516, 4.006, 12.543], [6.356, 3.907, 10.574], [1.533, 3.697, 8.871], [4.644, 6.629, 11.655], [0.844, 1.93, 6.45], [7.196, 6.24, 7.943], [6.655, 10.052, 5.592], [10.175, 5.834, 5.463], [2.63, 1.982, 11.683], [0.058, 5.686, 9.916], [2.39, 1.992, 7.013], [1.664, 5.992, 16.745], [3.222, 0.743, 10.932], [7.415, 8.677, 5.987], [1.788, 5.216, 14.331], [9.702, 3.343, 10.217], [3.261, 0.932, 9.314], [9.21, 0.554, 8.119], [8.287, 7.394, 8.362], [9.735, 3.336, 11.834], [6.299, 2.237, 5.729], [8.869, 8.301, 5.342], [2.391, 8.446, 10.769], [10.222, 1.77, 7.65], [5.518, 3.165, 18.384], [7.149, 1.142, 11.324], [4.016, 3.964, 18.456], [7.6, 8.695, 7.629], [9.106, 0.462, 9.702], [2.43, 9.941, 7.253], [10.102, 7.029, 10.652], [4.608, 9.957, 15.555], [7.978, 4.696, 17.256], [6.513, 5.299, 19.595], [6.463, 9.021, 23.159], [4.658, 1.193, 18.775], [0.873, 3.21, 17.73], [2.965, 9.024, 23.161], [8.197, 9.698, 17.109], [9.646, 5.165, 19.363], [7.915, 0.431, 18.567], [6.311, 8.054, 15.444], [4.709, 6.619, 21.156], [6.42, 10.225, 13.418], [2.2, 8.842, 16.45], [4.708, 2.621, 22.733], [9.961, 6.582, 23.118], [1.211, 9.343, 21.348], [2.961, 3.769, 23.17], [10.185, 4.652, 15.689], [6.459, 1.328, 23.104], [3.696, 5.333, 19.257], [2.962, 10.458, 21.627], [1.204, 1.373, 21.148], [6.463, 10.459, 21.631], [4.707, 1.368, 21.147], [2.31, 2.515, 14.724], [9.963, 10.463, 21.634], [9.963, 9.026, 23.165], [6.256, 0.165, 19.585], [4.712, 9.341, 21.342], [8.212, 1.372, 21.151], [4.713, 7.875, 22.737], [1.602, 1.615, 18.719], [7.954, 4.057, 19.098], [1.209, 2.621, 22.738], [1.805, 3.838, 16.045], [6.456, 3.77, 23.16], [10.218, 5.696, 17.455], [8.789, 7.926, 19.224], [10.049, 5.496, 13.8], [8.214, 7.875, 22.738], [10.757, 7.673, 18.375], [6.46, 5.209, 21.637], [2.96, 5.21, 21.643], [5.165, 6.9, 19.066], [0.438, 7.282, 14.818], [1.212, 7.877, 22.743], [9.959, 1.33, 23.108], [0.782, 10.56, 17.847], [3.256, 2.78, 19.321], [3.135, 1.271, 17.334], [9.961, 5.212, 21.644], [8.215, 6.621, 21.156], [4.302, 8.113, 16.251], [8.317, 2.307, 18.234], [8.733, 7.082, 17.215], [8.212, 4.095, 21.35], [8.216, 9.344, 21.345], [3.921, 8.276, 18.318], [2.962, 6.582, 23.114], [0.441, 10.623, 14.941], [2.957, 1.328, 23.098], [1.211, 4.096, 21.356], [6.465, 6.579, 23.108], [7.116, 6.22, 15.994], [9.41, 9.851, 19.469], [4.707, 4.092, 21.345], [8.21, 2.623, 22.738], [9.959, 3.772, 23.17], [6.751, 10.114, 15.501], [2.962, 0.066, 19.529], [1.207, 6.624, 21.16], [6.408, 4.257, 12.859], [3.577, 4.045, 16.909], [1.949, 8.945, 18.432], [3.339, 7.148, 14.858], [10.201, 9.001, 16.227], [6.866, 7.993, 19.071], [6.894, 2.865, 16.346], [8.292, 6.377, 14.351], [5.376, 6.426, 17.137], [2.788, 3.789, 12.726], [8.586, 9.306, 14.681], [4.716, 0.354, 11.449], [8.629, 4.172, 12.685], [6.416, 4.556, 15.084], [6.137, 0.886, 17.184], [7.876, 1.389, 15.11], [4.524, 5.276, 12.569], [7.799, 8.118, 12.974], [9.339, 0.503, 13.961], [2.576, 0.426, 15.43]]}, "notes_on_the_results": {"known_limit": "Where our DFT code holds a lanthanide's 4f shell in the core, it uses pslibrary's PAW files with an added f projector. That projector was set by agreement with VASP, so a repeat in VASP isn't wholly independent. "}, "run_times": ["melt and quench of 2 cells with the learned potential PET-MAD, 64 runs (164 atoms): 2,870 to 5,125 s each on 4 vCPUs (AMD EPYC).", "r²SCAN relaxation in our DFT code, 128 runs (164 atoms): 122 to 1,159 s each on 16 vCPUs (AMD EPYC, Intel Xeon).", "HSE06 single point in our DFT code, 4 runs (164 atoms): 461 to 818 s each on 16 vCPUs (AMD EPYC, Intel Xeon)."]}